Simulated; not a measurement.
{"formula": "Ba2TbTaO6", "space_group": "Fm-3m", "property": "effective masses", "method": {"name": "r²SCAN without spin–orbit coupling or phonons, as the bare bands' conductivity masses, averaged over each edge's carriers at 300 K", "program": "Our DFT code and BoltzTraP2 26.3.1", "known_error": "We have no test with 4f electrons in the core, and in our tests against HSE06 with spin–orbit coupling, r²SCAN's mean masses were 8% off for the electrons of 12 semiconductors and 13% off for the holes of nine, which were mostly too light."}, "notes": ["The distance to the next band is the least at one k-point, among the states within 0.1 eV of the edge.", "Spin–orbit coupling on its heavy atoms can change the masses markedly.", "Real 4f levels, which are left out, can lie within the gap, and then take the place of a band edge.", "The remaining notes are on the crystal's structure and ground state.", "Tb is calculated as trivalent, with its 4f electrons held in the core, so their moment and levels are left out. Its PAW file is pslibrary's, regenerated with an added f projector that was set by agreement with VASP.", "Tb's filled 4f level can really lie above the anions' bands, and narrow the gap greatly.", "The gap in r²SCAN is usually too narrow, unless a real 4f level lies inside it.", "With spin–orbit coupling a gap in r²SCAN is usually too narrow, so it needn't be nearer the real one than the gap without.", "The ground state's values with spin–orbit coupling are our DFT code's without it, plus the changes that VASP finds in r²SCAN, since our DFT code can't add it with our PAW files that hold 4f electrons in the core."], "caution": "The crystal's structure or ground state is in some doubt; see the notes after the results.", "structure": {"cell": {"a": 8.484}, "sites": [["Ba", "8c", 0.25, 0.25, 0.25], ["Tb", "4a", 0, 0, 0], ["Ta", "4b", 0.5, 0.5, 0.5], ["O", "24e", 0.2651, 0, 0]], "relaxed_in": "r²SCAN", "starting_structure": "a calculated one from the Materials Project"}, "values": {"electron_mass_mₑ": 0.64, "electron_density_of_states_mass_mₑ": 2.4, "effective_density_of_conduction_states_at_300_K_per_cm3": 9.4e+19, "conduction_bottom_at": "Γ", "distance_to_the_next_conduction_band_eV": 0.0, "hole_mass_mₑ": 2.3, "hole_density_of_states_mass_mₑ": 7.4, "effective_density_of_valence_states_at_300_K_per_cm3": 5e+20, "valence_top_at": "Γ", "distance_to_the_next_valence_band_eV": 0.0}, "ground_state": {"method": "r²SCAN", "program": "our DFT code", "energy_above_hull_meV_per_atom": 0, "magnetic_order_without_4f_moments": "none"}, "notes_on_the_results": {"notes": ["Three bands meet at the conduction bottom, to within 5 meV.", "Three bands meet at the valence top, to within 5 meV.", "The remaining notes are on the crystal's structure and ground state.", "The ground state's band edges weren't searched for again with spin–orbit coupling, so its gap with that may be too wide."]}, "run_times": {"this_property": ["Our DFT code, r²SCAN single point with band energies, 4 runs (10 atoms, 4×4×4 k-mesh): from 4 s (bands at 1 k-point) to 13 s (bands at 104 k-points) on 4 vCPUs (Intel Xeon), summing to 34 s.", "Our DFT code, r²SCAN single point with band energies, 3 runs (10 atoms, 4×4×4 k-mesh): from 7 s (bands at 201 k-points) to 9 s (bands at 320 k-points) on 16 vCPUs (Intel Xeon), summing to 25 s.", "BoltzTraP2, band interpolation and Boltzmann transport (10 atoms, 9 bands, 411 irreducible k-points): 11 s on 4 vCPUs (AMD EPYC).", "Together these used 9.7 vCPU-minutes."]}}